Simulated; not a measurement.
{"formula": "VW3Mo4", "space_group": "Pmmm", "property": "relaxed structure and formation energy", "method": {"name": "r²SCAN", "program": "dft", "known_error": "On alloys and other crystals with few anions or none in our tests, it missed measured formation enthalpies by 0.05 eV per atom and volumes by 1.5% on average. Its competing phases and elements may have used any of our builds. Put on one zero, their energies agreed within 0.13 meV per atom in nine of ten, but about one magnetic run in fifty ended in another state."}, "notes": ["A learned potential took the relaxation's first steps, and DFT finished it. No distortion of lower symmetry was looked for, except any that an order of spins or orbitals brings, so the crystal may be unstable against one.", "The values with spin–orbit coupling rest on a further run, with no atom moved. All the others leave it out.", "The hull is built from a list of measured and predicted phases of these elements, in the same method. Most of those were relaxed by a learned potential and then loosely by DFT, which in a few left the potential's cell as it was.", "In our tests the cohesive energies of 22 transition metals missed by 0.4 eV per atom on average, and a compound carries its elements' errors in proportion.", "The states at the Fermi level are averaged over about 0.1 eV.", "A label such as W1 counts that element's sites, in the structure's order.", "The formation energy is relative to bcc V, bcc W and bcc Mo.", "Our list of phases has no other structure of this formula, so none was compared."], "structure": {"cell": {"a": 3.144, "b": 4.44, "c": 8.854}, "sites": [["V", "1a", 0, 0, 0], ["W", "1c", 0, 0, 0.5], ["W", "2r", 0, 0.5, 0.247], ["Mo", "1f", 0.5, 0.5, 0], ["Mo", "1h", 0.5, 0.5, 0.5], ["Mo", "2s", 0.5, 0, 0.2468]], "relaxed_in": "r²SCAN", "before_relaxation": {"source": "a calculated one from the Alexandria database", "space_group": "Pmmm", "cell": {"a": 3.155, "b": 4.468, "c": 8.907}, "sites": [["V", "1a", 0, 0, 0], ["W", "1c", 0, 0, 0.5], ["W", "2r", 0, 0.5, 0.2469], ["Mo", "1f", 0.5, 0.5, 0], ["Mo", "1h", 0.5, 0.5, 0.5], ["Mo", "2s", 0.5, 0, 0.2466]]}}, "values": {"formation_energy_eV_per_atom": -0.059, "energy_above_hull_meV_per_atom": 6, "cohesive_energy_eV_per_atom": 6.45, "band_gap_eV": 0.0, "states_at_fermi_level_per_eV_per_atom": 0.47, "unenhanced_sommerfeld_coefficient_mJ_per_K2_per_mol_of_atoms": 1.1, "density_g_per_cm3": 13.25, "volume_Å3_per_atom": 15.45, "magnetic_order": "none", "formation_energy_with_spin_orbit_eV_per_atom": -0.052, "band_gap_with_spin_orbit_eV": 0.0, "states_at_fermi_level_with_spin_orbit_per_eV_per_atom": 0.45, "dimensions_of_bonding": 3, "is_polar": false, "nearest_neighbours_Å": {"V–Mo": 2.69, "W–Mo": 2.69}, "neighbours": {"V": "8 Mo (4 at 2.69 and 4 at 2.72 Å), 4 W at 3.12 Å and 2 V at 3.14 Å", "W1": "8 Mo (4 at 2.72 and 4 at 2.74 Å) and 6 W (2 at 3.14 and 4 at 3.15 Å)", "W2": "8 Mo (2 at 2.69, 4 at 2.72 and 2 at 2.74 Å), 2 V at 3.12 Å and 4 W (2 at 3.14 and 2 at 3.15 Å)", "Mo1": "4 W at 2.69 Å, 4 V at 2.72 Å and 6 Mo (4 at 3.11 and 2 at 3.14 Å)", "Mo2": "8 W (4 at 2.72 and 4 at 2.74 Å) and 6 Mo (2 at 3.14 and 4 at 3.15 Å)", "Mo3": "2 V at 2.69 Å, 6 W (4 at 2.72 and 2 at 2.74 Å) and 6 Mo (2 at 3.11, 2 at 3.14 and 2 at 3.15 Å)"}, "lowest_mixture_of_other_formulas": [{"formula": "VW5Mo6", "space_group": "Immm", "share_of_atoms": 0.667, "formation_energy_eV_per_atom": -0.048, "structure_is_from": "Alexandria"}, {"formula": "V2W3Mo4", "space_group": "P-3m1", "share_of_atoms": 0.25, "formation_energy_eV_per_atom": -0.103, "structure_is_by_analogy": true}, {"formula": "VWMo4", "space_group": "Cmmm", "share_of_atoms": 0.083, "formation_energy_eV_per_atom": -0.082, "structure_is_from": "Alexandria"}], "energy_above_that_mixture_meV_per_atom": 6}, "notes_on_the_results": {"notes": ["The relaxed crystal is itself among the listed phases, one from Alexandria.", "No lower state came from starting with parallel or opposed spins."]}, "run_times": {"relaxation_and_ground_state": ["The learned potential PET-OMat, first guess at the structure, which DFT may not use (8 atoms): 7 s on 4 vCPUs (Intel Xeon).", "r²SCAN single point, 12 runs: from 6 s (8 atoms, 240 k-points, light settings) to 32 s (16 atoms, 120 k-points, spin-polarised, light settings) on 4 vCPUs (AMD EPYC), summing to 2.5 min.", "r²SCAN single point, 3 runs (16 atoms, spin-polarised, light settings): from 7 s (135 k-points) to 14 s (128 k-points) on 16 vCPUs (AMD EPYC), summing to 34 s.", "r²SCAN relaxation, 2 runs (8 atoms, 5 steps): 9 s (288 k-points) and 14 s (704 k-points) on 16 vCPUs (AMD EPYC).", "r²SCAN single point with band energies (8 atoms, 378 k-points, bands at 318 k-points): 11 s on 16 vCPUs (AMD EPYC).", "r²SCAN single point with density of states (8 atoms, 180 k-points, 1,440-point k-mesh for the density of states): 10 s on 16 vCPUs (AMD EPYC).", "r²SCAN+SOC single point with density of states (8 atoms, 180 k-points, 1,440-point k-mesh for the density of states): 34 s on 16 vCPUs (AMD EPYC).", "Together these used 41 vCPU-minutes."]}}